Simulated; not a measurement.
{"step": "Al(CH3CH(CH2)CH3)(CH3)* → Al(CH3)* + CH3CH(CH2)CH3*", "abbreviations": {"CH3CH(CH2)CH3": "isobutyl, C4H9"}, "face": "Al₃Ta(110)", "about": "Part of a network of reactions for the thermal atomic layer deposition of Al3Ta on itself. The slab was cut from the crystal at rev-vdW-DF2's lattice (a = 3.846, c = 8.550 Å), and is 8.1 Å thick, with its lowest 57% of atoms held and Al outermost. In rev-vdW-DF2 it had the lowest surface energy of 23 endings of 9 low-index faces that aren't polar, each in its smallest cell, at chemical potentials midway between those of the film's equilibria with its two neighbouring solids. In rev-vdW-DF2's tests of this slab with Cl, CO and an adatom, a finer k-mesh than the energies' moved an energy of adsorption by up to 0.01 eV (0.7%), a wider cell (where the site was the same) by 0.01 eV (0.6%), and more held layers by 0.04 eV (2.3%), where the percentages are of those energies' mean size.", "method": "Plane-wave PAW DFT in our DFT code. rev-vdW-DF2 made the structures and vibrations, from starts that learned potentials proposed, and r²SCAN+rVV10, optB88-vdW and RPBE are single points on those structures. optB88-vdW is close kin to rev-vdW-DF2, so their agreement shows little, and RPBE has no dispersion, so it binds large fragments too weakly. A star marks what is adsorbed. Each fragment is alone in its cell on a clean face, where a film that grows is crowded and rough. Energies are electronic, with no zero-point energy unless they say so. The slab is Al66Ta18, with its lowest 48 atoms held, in a cell of 1.40 nm² by 27.5 Å, with a dipole correction. Its k-mesh is 2×2 shifted for structures and 3×3 for energies, which are extrapolated from a Gaussian smearing of 0.2 eV. Each energy had a search for lower electronic states. rev-vdW-DF2's also tested for a magnet, and the other methods have spin only where it found one. Wavenumbers are with the slab held still, so by the reduced mass the stretch of a bond to one of its atoms is too low, by up to about half where that atom is much the lighter. Reactants and products are each at their lowest found, and apart, from runs that aren't among those timed here. Atoms count as bonded within 1.22 times the sum of their covalent radii plus 0.1 Å, and hollows of different stacking aren't told apart.", "search": "The learned potential PET-MAD began 18 scans and 40 guesses with the bonds half made, and refined the lowest, which it also tried at 24 other places. Another learned potential climbed from 32 copies of the lowest tops. DFT tried 4 of the lowest paths, and a lower one may exist. Moves between sites and conformers are taken to be faster than the step. One calculator jumped between all these structures, which is the likely cause of any warning on its trajectory's energy.", "known_errors": ["Against 15 barriers of small molecules on Ru, Rh, Ir and NiAl, derived from measurements (three are those of functionals that match molecular beams, one of them RPBE), the mean absolute error was 0.41 eV (46% of the mean size) in rev-vdW-DF2, 0.50 (55%) in r²SCAN+rVV10, 0.35 (39%) in optB88-vdW and 0.16 (18%) in RPBE. On average rev-vdW-DF2 put the 7 from the gas 0.56 eV (77%) too low, the 5 splittings on the surface 0.29 eV (31%) too low and the 3 recombinations 0.28 eV (22%) too high. In rev-vdW-DF2, 29 differences between them of over 0.2 eV (0.87 on average) were 58% off, and 86% had the right sign. So rev-vdW-DF2 missed our pass mark (0.2 eV and 25%, with differences under 50% off and 85% right in sign). RPBE met it. Trends between faces are barely tested. No measured case had a halogen, a precursor or a large ligand, or was on Mo or a silicide.", "In all 26 whole reactions that were checked against tabulated enthalpies (of metal halides, carbonyls and RuO₄), all four methods put the way from the gaseous precursor to the film too far uphill, by a mean 1.6 to 1.9 eV a molecule (47% to 57% of the mean size). Their spread doesn't show this error, and how it's shared among the steps is unknown.", "A random 162 steps were searched again on PET-MAD alone, about three times as hard and from another seed. In rev-vdW-DF2 its top was over 0.1 eV lower (about 14% of a typical barrier) in 24, and that much higher in 11. Only 10 of the lower ones were converged saddles that lead to the products, and those were at most 0.5 eV lower.", "As a test of the program alone, VASP made r²SCAN+rVV10 single points on the same structures for 1099 steps of smaller fragments without spin. Its barriers differed from our DFT code's by a mean 0.004 eV (0.6% of their mean size), and by at most 0.03."], "outcome": "In DFT a rough band between a minimum of the reactants and one of the products showed no saddle above both, so the top is the highest minimum on it.", "top_above_the_reactants_eV": {"rev-vdW-DF2": 0.09, "r²SCAN+rVV10": 0.13, "optB88-vdW": 0.08, "RPBE": 0.08, "range": "0.05 eV, of values near zero (0.05 eV without RPBE)"}, "reaction_energy_eV": {"rev-vdW-DF2": 0.25, "r²SCAN+rVV10": 0.38, "optB88-vdW": 0.22, "RPBE": 0.07, "range": "0.31 eV, 135% of their mean size (0.16 eV without RPBE)", "signs": "agree"}, "rates": {"about": "By transition-state theory, at kT/h over the highest in free energy of the top and the two sides, with no tunnelling, diffusion or count of equivalent paths. Where two fragments meet, a constant is per site, and is to be multiplied by both coverages. The adsorbate's atoms vibrate harmonically on a rigid slab, with imaginary modes and those under 50 cm⁻¹ raised to that, which understates the entropy of what is loosely bound.", "°C": [200, 300, 400], "forward": {"rev-vdW-DF2_zero_point_change_to_the_top_eV": 0.0, "rev-vdW-DF2_prefactor_over_the_top_at_300_°C_per_s": "5.6e+13", "log10_rate_constant_per_s": {"rev-vdW-DF2": [11.7, 12.2, 12.7], "r²SCAN+rVV10": [10.3, 11.1, 11.7], "optB88-vdW": [12.0, 12.5, 12.9], "RPBE": [12.7, 13.0, 13.1], "range": [2.4, 1.9, 1.4], "range_without_RPBE": [1.7, 1.4, 1.2]}}, "backward": {"rev-vdW-DF2_zero_point_change_to_the_top_eV": 0.01, "rev-vdW-DF2_prefactor_over_the_top_at_300_°C_per_s": "2.6e+12", "log10_rate_constant_per_s": {"rev-vdW-DF2": [13.0, 13.1, 13.1], "r²SCAN+rVV10": [13.0, 13.1, 13.1], "optB88-vdW": [13.0, 13.1, 13.1], "RPBE": [12.1, 12.2, 12.3], "range": [0.9, 0.9, 0.8], "range_without_RPBE": [0.0, 0.0, 0.0]}}}, "in_rev-vdW-DF2": {"apart": {"Al(CH3CH(CH2)CH3)(CH3)*": "Al to 3 Al and 1 Ta; C to 1 Al", "Al(CH3)*": "Al to 4 Al and 1 Ta", "CH3CH(CH2)CH3*": "C to 1 Al"}, "along_the_path": {"before": {"eV_against_the_top_on_the_structures_mesh": 0.0, "parting_Al1–C2_Å": 2.44, "bonded": "Al to 4 Al and 1 Ta; C to 1 Al"}, "top": {"eV_against_the_top_on_the_structures_mesh": 0.0, "parting_Al1–C2_Å": 2.44, "bonded": "Al to 4 Al and 1 Ta; C to 1 Al"}, "after": {"eV_against_the_top_on_the_structures_mesh": -0.01, "parting_Al1–C2_Å": 3.02, "bonded": "Al to 4 Al and 1 Ta; C to 1 Al"}}, "at_the_top": {"bonds_to_the_slab_Å": {"Al1–Al(s)": [2.67, 2.77, 3.15, 3.15], "Al1–Ta(s)": [2.67], "C2–Al(s)": [2.13]}, "own_bonds_Å": {"Al1–C2": 2.44, "C2–C5": 1.55, "C5–C7": 1.53, "C5–C11": 1.53, "Al1–C15": 1.97}, "bader_charge_e": -0.44, "bader_charges_e": {"Al1": 1.12, "C2": -0.79, "C5": 0.07, "C7": 0.01, "C11": 0.02, "C15": -0.72}, "work_function_eV": {"clean": 4.01, "with_it": 3.82}, "d_band_centre_of_the_bonded_atoms_when_clean_eV": 0.47, "largest_move_of_a_slab_atom_Å": 0.22, "wavenumbers_cm-1": "25 39 50 60 102 104 126 135 146 192 218 234 245 291 365 387 496 593 616 617 658 784 897 920 937 991 1041 1143 1159 1173 1201 1309 1315 1344 1361 1371 1393 1396 1424 1435 1446 1448 2857 2870 2890 2909 2917 2923 2967 2987 2991 2993 2995 3000", "structure_Å": "Al1 0.00 0.00 1.40; C2 -1.70 -1.51 2.29; H3 -2.70 -1.03 2.26; H4 -1.15 -0.89 3.03; C5 -1.80 -2.91 2.95; H6 -2.33 -3.58 2.24; C7 -0.42 -3.51 3.22; H8 -0.51 -4.51 3.67; H9 0.17 -3.60 2.29; H10 0.15 -2.87 3.92; C11 -2.64 -2.84 4.23; H12 -3.64 -2.44 4.02; H13 -2.16 -2.19 4.98; H14 -2.75 -3.84 4.67; C15 0.87 0.53 3.09; H16 0.23 1.19 3.70; H17 1.80 1.08 2.88; H18 1.14 -0.34 3.71; Ta(s) -0.02 0.28 -1.25; Al(s) 1.39 -1.92 -0.02; Al(s) -1.41 2.44 0.00; Al(s) -1.43 -1.90 0.21; Al(s) 1.35 2.45 -0.04"}}, "notes": ["In rev-vdW-DF2, r²SCAN+rVV10, optB88-vdW the top lies below the reactants or the products, so the barrier is only the rise to the higher of those."], "run_times": ["a search for a fragment's poses with the learned potential PET-MAD (102 atoms): 974 s on 16 vCPUs (AMD EPYC).", "a search for a step's saddles with the learned potential PET-MAD (102 atoms): 1,453 s on 16 vCPUs (AMD EPYC).", "rev-vdW-DF2 search for a saddle and its ends in our DFT code, with the learned potential PET-MAD choosing the steps, 2 runs (102 atoms): 851 to 2,733 s each on 16 vCPUs (AMD EPYC, Intel Xeon).", "rev-vdW-DF2 relaxation of a slab in our DFT code (84 atoms): 35 s on 16 vCPUs (AMD EPYC).", "rev-vdW-DF2 single point on a slab in our DFT code, with a search for lower electronic states, 3 runs (84 to 102 atoms): 17 to 235 s each on 16 vCPUs (AMD EPYC).", "r²SCAN+rVV10 single point on a slab in our DFT code, with a search for lower electronic states, 2 runs (84 to 102 atoms): 101 to 141 s each on 16 vCPUs (AMD EPYC).", "optB88-vdW single point on a slab in our DFT code, with a search for lower electronic states, 2 runs (84 to 102 atoms): 38 to 80 s each on 16 vCPUs (AMD EPYC, Intel Xeon).", "RPBE single point on a slab in our DFT code, with a search for lower electronic states, 2 runs (84 to 102 atoms): 43 to 62 s each on 16 vCPUs (AMD EPYC, Intel Xeon).", "searches for saddles and their ends with a learned potential, and not DFT (102 atoms): 24 s on one shared H100.", "rev-vdW-DF2 force constants of an adsorbate by finite differences in our DFT code, 3 runs (102 atoms): 527 to 930 s each on 16 vCPUs (AMD EPYC, Intel Xeon)."]}